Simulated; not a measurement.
{"formula": "PtSi3As2", "space_group": "P1", "property": "Bader charges", "method": {"name": "r²SCAN, with Bader's analysis of the density", "program": "our DFT code", "known_error": "In our tests on over 100 crystals, our DFT code's and VASP's mean charges of an element differed by 0.01 e in the median, and by about 0.3 e at most, in perchlorates, where our DFT code's match a calculation with all the electrons."}, "notes": ["Sites are numbered by element in the order of the structure's list, and are given only where an element's atoms differ by 0.05 e or more.", "A Bader charge is not an oxidation state: in a salt it's usually smaller, and in an alloy it also counts how the atoms share the space.", "Our own script averages the atoms' charges, and gives any maximum of the density on a bond between two like atoms of a non-metal or metalloid to those atoms.", "The values leave out spin–orbit coupling."], "values": {"mean_charges_e": {"Pt": -1.3, "Si": 1.07, "As": -0.96}, "charges_of_unlike_sites_e": {"Si1": 1.33, "Si2": 1.05, "Si3": 1.19, "Si4": 0.88, "Si5": 0.58, "Si6": 1.42, "As1": -0.96, "As2": -0.86, "As3": -1.0, "As4": -1.04}, "mean_basin_volumes_Å3": {"Pt": 23.7, "Si": 13.5, "As": 23.7}}, "structure": {"cell": {"a": 4.981, "b": 5.672, "c": 8.334, "alpha": 91.86, "beta": 93.25, "gamma": 108.06}, "sites": [["Pt", "1a", 0, 0, 0], ["Pt", "1a", 0.1417, 0.277, 0.428], ["Si", "1a", 0.1945, 0.7468, 0.8361], ["Si", "1a", 0.3239, 0.0518, 0.2341], ["Si", "1a", 0.4845, 0.312, 0.6563], ["Si", "1a", 0.7251, 0.6182, 0.102], ["Si", "1a", 0.8125, 0.2491, 0.1872], ["Si", "1a", 0.8188, 0.9044, 0.5021], ["As", "1a", 0.3373, 0.4081, 0.9124], ["As", "1a", 0.4394, 0.6853, 0.3144], ["As", "1a", 0.6402, 0.9866, 0.7515], ["As", "1a", 0.9402, 0.5613, 0.5942]], "relaxed_in": "r²SCAN", "starting_structure": "a calculated one from the Alexandria database"}, "ground_state": {"method": "r²SCAN", "program": "our DFT code", "energy_above_hull_meV_per_atom": 0, "magnetic_order": "none"}, "notes_on_the_results": {"notes": ["The remaining notes are on the crystal's structure and ground state.", "At its size, the gap in r²SCAN is typically 20 to 40% too narrow, by our tests, and can be under half the real one."]}, "run_times": {"this_property": ["Our DFT code, r²SCAN single point with Bader charges (12 atoms, 192 k-points): 23 s on 16 vCPUs (AMD EPYC)."]}}